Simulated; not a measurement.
{"formula": "LaTi2Al20", "space_group": "Fd-3m", "property": "plasma frequency and Fermi velocity", "method": {"name": "r²SCAN", "program": "The DFT code and BoltzTraP2 26.3.1", "known_error": "In our tests on 28 metals, its plasma frequencies missed the measured ones by 13% in the median and were mostly too high, most of all in the magnets Fe and FeSn, at 1.7 and 2.6 times the measured."}, "notes": ["BoltzTraP2 interpolated the bands from 1330 irreducible k-points. The sums over the Fermi surface are at 300 K, without spin–orbit coupling. The plasma frequency is Drude's, unscreened. All electrons are taken to have one mean free path λ, which isn't calculated. Correlations that make electrons heavier are left out."], "values": {"plasma_frequency_eV": 2.93, "rms_fermi_velocity_1e5_m_per_s": 4.48, "resistivity_times_mean_free_path_1e-16_ohm_m2": 28.9}, "structure": {"origin_choice": 2, "cell": {"a": 14.653}, "sites": [["La", "8a", 0.125, 0.125, 0.125], ["Ti", "16d", 0.5, 0.5, 0.5], ["Al", "16c", 0, 0, 0], ["Al", "48f", 0.4873, 0.125, 0.125], ["Al", "96g", 0.0589, 0.0589, 0.3262]], "relaxed_in": "r²SCAN", "starting_structure": "a measured one from the Crystallography Open Database"}, "ground_state": {"method": "r²SCAN", "program": "dft", "energy_above_hull_meV_per_atom": 0, "magnetic_order": "none"}, "notes_on_the_results": {"notes": ["On their own k-mesh, these sums have 0.28 states per eV and atom at the Fermi level."]}, "run_times": {"this_property": ["r²SCAN single point with band energies, 14 runs (46 atoms, 4×4×4 k-mesh): from 12 s (bands at 10 k-points) to 2.7 min (bands at 665 k-points) on 16 vCPUs (AMD EPYC), summing to 17 min.", "BoltzTraP2, band interpolation and Boltzmann transport, 7 runs (46 atoms, 13 bands): from 2 s (35 irreducible k-points) to 36 s (1,330 irreducible k-points) on 4 vCPUs (AMD EPYC), summing to 66 s.", "Together these used 4.6 vCPU-hours."]}}